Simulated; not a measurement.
{"material": "amorphous Zr₀.₇Ca₀.₃O₁.₇ on Si₃Ge", "family": "amorphous insulators on silicon, germanium and other cubic channels", "design": {"channel": "Si3Ge", "host": "Zr", "guest": "Ca", "share": 0.3, "nitrogen": 0}, "what": "one periodic stack of amorphous Zr₀.₇Ca₀.₃O₁.₇ and Si₃Ge(001), with two interfaces", "formula": "Ca13Zr30Ge24O89Si64", "method": "A stack is periodic, with two abrupt interfaces on Si₃Ge(001), and has no native oxide, interlayer, hydrogen or fixed charge. The insulator has just enough extra anions to take the electrons of the faces' cut bonds. The channel is an unstrained, ordered cell of eight atoms, and not a random alloy. The insulator was melted and quenched between the faces by the learned potential PET-MAD, with every mass set to 25 u, under restraints that keep the channel whole, its back bonds free of anions, the anions apart and the film unpolarised. Then r²SCAN relaxed it for up to about eight steps at one k-point, with the channel's inner planes held, and lined up the two sides by the potentials at their atoms. The insulator's edges are medians over 6 cells of the glass alone, which PET-MAD quenched and r²SCAN relaxed. They are from PBE0 with 1/ε∞ of exact exchange, in one snapshot of PET-MAD's zero-point and 300 K vibrations. The channel's edges are HSE06's at r²SCAN's lattice, with the valence edge raised as spin–orbit coupling raises r²SCAN's. The code is our DFT code, but for the channel's lattice and spin–orbit shift and the glass's ε∞, which are VASP's.", "check_against_measurements": {"summary": "This method failed its check, against internal photoemission from one group on 12 channels and photoemission from seven groups on silicon. Between channels, a change in the insulator's conduction edge over the channel's valence edge was 0.68 eV off (root mean square), where 0.5 was allowed and predicting no change gives 0.70. A change of insulator was 0.69 eV off for electrons, against 0.64, and 0.87 for holes, against 0.92. Without silica, both were about twice as far off as predicting no change. Against internal photoemission, the conduction edges of insulators other than silica lay 0.5 eV too low on silicon, on average, and 0.5 eV too high on germanium. Barriers for holes were 0.7 eV too high on average, and Al₂O₃'s and HfO₂'s on silicon 0.9 to 2.3 eV too high. Nine of the alloy channels weren't compared, SiGe among them. The channel's gap, which the barrier for electrons subtracts, is unchecked, as are the density, the permittivity and the bonds.", "properties": {}}, "caveats": ["The potential feels no long-range field, and it sets where the ions near the interface end up, and so the interface's dipole. Melting eight pairs again in r²SCAN moved their mean barriers by up to 0.7 eV, and the standard errors leave that out.", "A stack has a gap if r²SCAN gives it over 0.3 eV at its one k-point. The others are averaged in, and the mean is unsound if they are the majority.", "By our own rule, a cell is partly crystallised if its cations' strongest Bragg peak is over half a perfect crystal's. Glassy ones have 0.15 to 0.4 of it, and some lie between.", "The hybrid's gaps of these glasses can miss those of real films by about 2 eV either way. Silica's is 9.9 eV against a measured 8.9 (Afanas'ev and Stesmans, 2000)."], "against_photoemission": "This very pair wasn't compared. In the check's ZrO₂ on Si, the insulator's conduction edge over the channel's valence edge is 0.57 eV below the median of 3 series of measurements (whose values span 1.0 eV), and the barrier for holes is 0.30 eV above the median of 3 series of measurements (whose values span 0.6 eV). This design may miss by another amount.", "this_stack": {"electron_barrier_ev": null, "hole_barrier_ev": null, "r2scan_gap_at_one_k_point_ev": 0.937}, "mean_of_all_stacks": {"electron_barrier_ev": null, "hole_barrier_ev": null, "percent_with_a_gap": 90.0}, "partly_crystallised": false, "strongest_bragg_peak_of_the_cations": 0.177, "mean_atom_of_the_channel_faces": {"bonds_to_insulator_anions": 2.0, "bonds_to_insulator_cations": 0.0, "bonds_along_the_face": 0.0, "share_with_under_four_bonds": 0.0}, "largest_force_left_ev_angstrom": 0.092, "quench_ps": 13.8, "structure_from_learned_potential": {"lattice_angstrom": [[10.99, 0.0, 0.0], [0.0, 10.99, 0.0], [0.0, 0.0, 32.835]], "sites_fractional": [["Si", 0.0241, 0.0248, 0.4229], ["Si", 0.2311, 0.2324, 0.422], ["Si", 0.0173, 0.5184, 0.4164], ["Si", 0.2196, 0.73, 0.4209], ["Si", 0.5047, 0.0272, 0.4247], ["Si", 0.7019, 0.2453, 0.4262], ["Si", 0.5207, 0.5242, 0.4156], ["Si", 0.7414, 0.7123, 0.4242], ["Ge", 0.1223, 0.3686, 0.3783], ["Si", 0.3754, 0.1304, 0.378], ["Ge", 0.116, 0.8752, 0.3783], ["Si", 0.3745, 0.6359, 0.3789], ["Ge", 0.6177, 0.3739, 0.3749], ["Si", 0.8683, 0.1368, 0.3865], ["Ge", 0.6241, 0.8734, 0.3868], ["Si", 0.8779, 0.627, 0.3757], ["Si", 0.9925, 0.2465, 0.3371], ["Ge", 0.2515, 0.9998, 0.3359], ["Si", 0.9978, 0.7514, 0.334], ["Ge", 0.2526, 0.5006, 0.3364], ["Si", 0.495, 0.2486, 0.3336], ["Ge", 0.7516, 0.0005, 0.3404], ["Si", 0.5027, 0.756, 0.3373], ["Ge", 0.7522, 0.4988, 0.3342], ["Si", 0.1236, 0.1264, 0.2929], ["Si", 0.3764, 0.3736, 0.2929], ["Si", 0.1236, 0.6264, 0.2929], ["Si", 0.3764, 0.8736, 0.2929], ["Si", 0.6236, 0.1264, 0.2929], ["Si", 0.8764, 0.3736, 0.2929], ["Si", 0.6236, 0.6264, 0.2929], ["Si", 0.8764, 0.8736, 0.2929], ["Si", 0.9986, 0.0014, 0.2519], ["Si", 0.2514, 0.2486, 0.2519], ["Si", 0.9986, 0.5014, 0.2519], ["Si", 0.2514, 0.7486, 0.2519], ["Si", 0.4986, 0.0014, 0.2519], ["Si", 0.7514, 0.2486, 0.2519], ["Si", 0.4986, 0.5014, 0.2519], ["Si", 0.7514, 0.7486, 0.2519], ["Ge", 0.1236, 0.3736, 0.2101], ["Si", 0.3764, 0.1264, 0.2101], ["Ge", 0.1236, 0.8736, 0.2101], ["Si", 0.3764, 0.6264, 0.2101], ["Ge", 0.6236, 0.3736, 0.2101], ["Si", 0.8764, 0.1264, 0.2101], ["Ge", 0.6236, 0.8736, 0.2101], ["Si", 0.8764, 0.6264, 0.2101], ["Si", 0.9986, 0.2486, 0.1674], ["Ge", 0.2514, 0.0014, 0.1674], ["Si", 0.9986, 0.7486, 0.1674], ["Ge", 0.2514, 0.5014, 0.1674], ["Si", 0.4986, 0.2486, 0.1674], ["Ge", 0.7514, 0.0014, 0.1674], ["Si", 0.4986, 0.7486, 0.1674], ["Ge", 0.7514, 0.5014, 0.1674], ["Si", 0.1236, 0.1264, 0.1255], ["Si", 0.3764, 0.3736, 0.1255], ["Si", 0.1236, 0.6264, 0.1255], ["Si", 0.3764, 0.8736, 0.1255], ["Si", 0.6236, 0.1264, 0.1255], ["Si", 0.8764, 0.3736, 0.1255], ["Si", 0.6236, 0.6264, 0.1255], ["Si", 0.8764, 0.8736, 0.1255], ["Si", 0.0037, 0.9984, 0.0841], ["Si", 0.2568, 0.2444, 0.0838], ["Si", 0.0039, 0.4979, 0.0838], ["Si", 0.2492, 0.7537, 0.0853], ["Si", 0.4966, 0.0011, 0.0854], ["Si", 0.751, 0.253, 0.0844], ["Si", 0.5037, 0.5002, 0.0836], ["Si", 0.7539, 0.7449, 0.0846], ["Ge", 0.1323, 0.3663, 0.0419], ["Si", 0.3871, 0.1295, 0.0407], ["Ge", 0.1269, 0.8752, 0.0398], ["Si", 0.3855, 0.6394, 0.0464], ["Ge", 0.6249, 0.3728, 0.039], ["Si", 0.8857, 0.1321, 0.0457], ["Ge", 0.6165, 0.8655, 0.0463], ["Si", 0.8853, 0.6295, 0.0424], ["Si", 0.9906, 0.2615, 0.9997], ["Ge", 0.2707, 0.9928, 0.9972], ["Si", 0.0329, 0.7225, 0.9988], ["Ge", 0.2575, 0.5171, 0.0059], ["Si", 0.5316, 0.2233, 0.9957], ["Ge", 0.7419, 0.0075, 0.0121], ["Si", 0.4798, 0.7735, 0.9988], ["Ge", 0.7775, 0.4892, 0.9985], ["O", 0.5687, 0.5036, 0.6004], ["O", 0.6023, 0.1526, 0.8784], ["O", 0.0776, 0.4264, 0.801], ["Zr", 0.8892, 0.5863, 0.5035], ["O", 0.9347, 0.268, 0.7591], ["Zr", 0.0904, 0.729, 0.895], ["O", 0.593, 0.6642, 0.699], ["O", 0.6304, 0.3708, 0.6953], ["Zr", 0.7975, 0.3447, 0.728], ["O", 0.2648, 0.7535, 0.9175], ["Zr", 0.642, 0.6473, 0.7613], ["O", 0.6312, 0.6131, 0.4332], ["O", 0.5003, 0.5282, 0.7696], ["O", 0.6197, 0.7654, 0.5988], ["O", 0.0506, 0.1005, 0.8235], ["O", 0.4625, 0.4638, 0.4563], ["O", 0.0116, 0.9595, 0.4677], ["Zr", 0.1069, 0.1187, 0.9054], ["O", 0.4441, 0.848, 0.6689], ["Zr", 0.6179, 0.8285, 0.6547], ["Zr", 0.4407, 0.9339, 0.7752], ["Zr", 0.8226, 0.0257, 0.6722], ["Zr", 0.7272, 0.4547, 0.8317], ["Zr", 0.8922, 0.6556, 0.6854], ["O", 0.9793, 0.0013, 0.6403], ["O", 0.9249, 0.0815, 0.8951], ["O", 0.2822, 0.1421, 0.8746], ["O", 0.3707, 0.3286, 0.7272], ["Ca", 0.3612, 0.6245, 0.8104], ["Zr", 0.587, 0.5096, 0.6624], ["O", 0.7024, 0.3329, 0.4656], ["O", 0.2098, 0.9299, 0.718], ["O", 0.2269, 0.0543, 0.5309], ["O", 0.0649, 0.5875, 0.5249], ["O", 0.8922, 0.4844, 0.7057], ["Zr", 0.6237, 0.816, 0.8452], ["O", 0.9973, 0.7567, 0.9524], ["O", 0.4786, 0.2752, 0.9548], ["O", 0.2935, 0.3502, 0.6049], ["O", 0.4118, 0.5028, 0.5332], ["O", 0.4525, 0.165, 0.8011], ["Ca", 0.3309, 0.9324, 0.8877], ["O", 0.8281, 0.2067, 0.6843], ["O", 0.3896, 0.8835, 0.984], ["O", 0.5269, 0.966, 0.8296], ["O", 0.7423, 0.4767, 0.7725], ["O", 0.6113, 0.1295, 0.4362], ["Zr", 0.5759, 0.4145, 0.5056], ["Zr", 0.3049, 0.2973, 0.6625], ["O", 0.6443, 0.244, 0.7626], ["O", 0.246, 0.7843, 0.4664], ["Zr", 0.0735, 0.8693, 0.6728], ["O", 0.7586, 0.5893, 0.6418], ["O", 0.1542, 0.365, 0.6937], ["Zr", 0.2758, 0.1689, 0.8141], ["O", 0.668, 0.6349, 0.829], ["O", 0.1005, 0.8533, 0.5518], ["O", 0.1395, 0.1171, 0.4332], ["Zr", 0.7139, 0.6201, 0.5832], ["O", 0.8231, 0.7016, 0.7487], ["O", 0.528, 0.7051, 0.9579], ["Zr", 0.8177, 0.8941, 0.7585], ["Ca", 0.7931, 0.7533, 0.9357], ["O", 0.9898, 0.8735, 0.7935], ["Ca", 0.355, 0.6746, 0.7054], ["O", 0.8014, 0.829, 0.6804], ["O", 0.8801, 0.6704, 0.5634], ["O", 0.1298, 0.6138, 0.9958], ["O", 0.0889, 0.2976, 0.8739], ["O", 0.0925, 0.5438, 0.9064], ["O", 0.3473, 0.5029, 0.8743], ["Ca", 0.589, 0.1565, 0.6983], ["O", 0.0438, 0.2186, 0.956], ["O", 0.1112, 0.9291, 0.8817], ["O", 0.2314, 0.5717, 0.7538], ["Zr", 0.9665, 0.2763, 0.8199], ["Zr", 0.0734, 0.6903, 0.5765], ["Ca", 0.9419, 0.4185, 0.9205], ["Zr", 0.3703, 0.5056, 0.5914], ["O", 0.4239, 0.0005, 0.464], ["O", 0.2173, 0.9006, 0.638], ["O", 0.6444, 0.8269, 0.7793], ["O", 0.8874, 0.3638, 0.9874], ["O", 0.3342, 0.5161, 0.959], ["O", 0.1351, 0.6062, 0.4322], ["Zr", 0.4929, 0.346, 0.7738], ["Zr", 0.1632, 0.921, 0.4991], ["O", 0.2717, 0.2924, 0.4646], ["O", 0.1584, 0.6492, 0.8388], ["O", 0.9277, 0.7688, 0.8711], ["O", 0.8197, 0.7153, 0.4672], ["O", 0.7934, 0.9311, 0.9692], ["O", 0.1999, 0.1409, 0.6588], ["Zr", 0.1688, 0.4682, 0.8573], ["O", 0.17, 0.1762, 0.7602], ["O", 0.9498, 0.4777, 0.4583], ["O", 0.6582, 0.0049, 0.6475], ["O", 0.0401, 0.7314, 0.7142], ["Ca", 0.1398, 0.0366, 0.5936], ["O", 0.2733, 0.9769, 0.8012], ["Zr", 0.109, 0.9963, 0.7667], ["O", 0.2341, 0.6238, 0.5935], ["Ca", 0.0368, 0.6513, 0.7793], ["O", 0.3071, 0.3567, 0.8078], ["O", 0.641, 0.1225, 0.9862], ["O", 0.4458, 0.0303, 0.726], ["Ca", 0.4513, 0.2897, 0.8893], ["O", 0.9711, 0.9907, 0.7216], ["O", 0.727, 0.5192, 0.5288], ["Ca", 0.3853, 0.1578, 0.5044], ["Zr", 0.6428, 0.1392, 0.8217], ["O", 0.2264, 0.037, 0.9474], ["O", 0.4202, 0.7615, 0.765], ["O", 0.7895, 0.2555, 0.8303], ["Ca", 0.7315, 0.0677, 0.9217], ["O", 0.7274, 0.8868, 0.8867], ["O", 0.5683, 0.3632, 0.8346], ["O", 0.4282, 0.1603, 0.6582], ["O", 0.7266, 0.0144, 0.7277], ["Ca", 0.2642, 0.4947, 0.4844], ["Zr", 0.9318, 0.9447, 0.8529], ["Zr", 0.3373, 0.0041, 0.6747], ["O", 0.7846, 0.9949, 0.8137], ["O", 0.0074, 0.7201, 0.6369], ["Ca", 0.0387, 0.1992, 0.6972], ["O", 0.8923, 0.4466, 0.8547], ["Zr", 0.2034, 0.397, 0.7511], ["Zr", 0.3937, 0.6338, 0.9173], ["O", 0.4036, 0.506, 0.6603], ["O", 0.7816, 0.5437, 0.9479], ["O", 0.5293, 0.2718, 0.5301], ["O", 0.4676, 0.7498, 0.8693]]}, "structure_after_r2scan": {"lattice_angstrom": [[10.99, 0.0, 0.0], [0.0, 10.99, 0.0], [0.0, 0.0, 32.835]], "sites_fractional": [["Si", 0.0238, 0.0259, 0.4202], ["Si", 0.2313, 0.2331, 0.4198], ["Si", 0.0142, 0.5194, 0.4139], ["Si", 0.2178, 0.7294, 0.4191], ["Si", 0.5063, 0.0284, 0.4217], ["Si", 0.7033, 0.245, 0.4232], ["Si", 0.5171, 0.5254, 0.4135], ["Si", 0.7391, 0.7129, 0.4205], ["Ge", 0.1213, 0.3697, 0.3772], ["Si", 0.3757, 0.1316, 0.3769], ["Ge", 0.1152, 0.8755, 0.377], ["Si", 0.3727, 0.6381, 0.3777], ["Ge", 0.6152, 0.3746, 0.3738], ["Si", 0.8688, 0.1384, 0.3854], ["Ge", 0.6236, 0.8741, 0.3854], ["Si", 0.8769, 0.6282, 0.3737], ["Si", 0.9932, 0.2462, 0.3361], ["Ge", 0.2522, 0.0004, 0.3352], ["Si", 0.998, 0.7515, 0.3328], ["Ge", 0.2523, 0.5014, 0.3356], ["Si", 0.4946, 0.2483, 0.3326], ["Ge", 0.7521, 0.0017, 0.3393], ["Si", 0.5029, 0.756, 0.3363], ["Ge", 0.7514, 0.4984, 0.3334], ["Si", 0.1236, 0.1264, 0.2929], ["Si", 0.3764, 0.3736, 0.2929], ["Si", 0.1236, 0.6264, 0.2929], ["Si", 0.3764, 0.8736, 0.2929], ["Si", 0.6236, 0.1264, 0.2929], ["Si", 0.8764, 0.3736, 0.2929], ["Si", 0.6236, 0.6264, 0.2929], ["Si", 0.8764, 0.8736, 0.2929], ["Si", 0.9986, 0.0014, 0.2519], ["Si", 0.2514, 0.2486, 0.2519], ["Si", 0.9986, 0.5014, 0.2519], ["Si", 0.2514, 0.7486, 0.2519], ["Si", 0.4986, 0.0014, 0.2519], ["Si", 0.7514, 0.2486, 0.2519], ["Si", 0.4986, 0.5014, 0.2519], ["Si", 0.7514, 0.7486, 0.2519], ["Ge", 0.1236, 0.3736, 0.2101], ["Si", 0.3764, 0.1264, 0.2101], ["Ge", 0.1236, 0.8736, 0.2101], ["Si", 0.3764, 0.6264, 0.2101], ["Ge", 0.6236, 0.3736, 0.2101], ["Si", 0.8764, 0.1264, 0.2101], ["Ge", 0.6236, 0.8736, 0.2101], ["Si", 0.8764, 0.6264, 0.2101], ["Si", 0.9986, 0.2486, 0.1674], ["Ge", 0.2514, 0.0014, 0.1674], ["Si", 0.9986, 0.7486, 0.1674], ["Ge", 0.2514, 0.5014, 0.1674], ["Si", 0.4986, 0.2486, 0.1674], ["Ge", 0.7514, 0.0014, 0.1674], ["Si", 0.4986, 0.7486, 0.1674], ["Ge", 0.7514, 0.5014, 0.1674], ["Si", 0.1236, 0.1264, 0.1255], ["Si", 0.3764, 0.3736, 0.1255], ["Si", 0.1236, 0.6264, 0.1255], ["Si", 0.3764, 0.8736, 0.1255], ["Si", 0.6236, 0.1264, 0.1255], ["Si", 0.8764, 0.3736, 0.1255], ["Si", 0.6236, 0.6264, 0.1255], ["Si", 0.8764, 0.8736, 0.1255], ["Si", 0.0031, 0.9969, 0.084], ["Si", 0.2562, 0.2443, 0.0835], ["Si", 0.0039, 0.4966, 0.0834], ["Si", 0.2487, 0.752, 0.0852], ["Si", 0.4965, 0.9991, 0.0852], ["Si", 0.751, 0.252, 0.0838], ["Si", 0.5023, 0.5005, 0.0831], ["Si", 0.7524, 0.7453, 0.0841], ["Ge", 0.1297, 0.3632, 0.0404], ["Si", 0.3851, 0.126, 0.0404], ["Ge", 0.12, 0.8663, 0.0393], ["Si", 0.381, 0.6371, 0.0449], ["Ge", 0.6194, 0.3689, 0.0384], ["Si", 0.8829, 0.1266, 0.0444], ["Ge", 0.6122, 0.8622, 0.0446], ["Si", 0.8819, 0.6263, 0.0417], ["Si", 0.985, 0.258, 0.9989], ["Ge", 0.2662, 0.9847, 0.0007], ["Si", 0.0274, 0.7134, 0.9967], ["Ge", 0.252, 0.5148, 0.0051], ["Si", 0.529, 0.2167, 0.995], ["Ge", 0.739, 0.003, 0.0107], ["Si", 0.473, 0.771, 0.9967], ["Ge", 0.7708, 0.4852, 0.9997], ["O", 0.5763, 0.4922, 0.5981], ["O", 0.5926, 0.1327, 0.8753], ["O", 0.0576, 0.4255, 0.7983], ["Zr", 0.8771, 0.5847, 0.5], ["O", 0.9241, 0.2762, 0.7507], ["Zr", 0.0793, 0.7151, 0.8934], ["O", 0.5872, 0.6453, 0.7006], ["O", 0.6023, 0.3376, 0.6882], ["Zr", 0.7625, 0.321, 0.7248], ["O", 0.2571, 0.7327, 0.9156], ["Zr", 0.6495, 0.6151, 0.76], ["O", 0.6302, 0.6128, 0.4292], ["O", 0.4908, 0.5112, 0.7672], ["O", 0.5857, 0.7678, 0.5917], ["O", 0.0065, 0.0777, 0.8179], ["O", 0.4583, 0.4673, 0.4546], ["O", 0.0085, 0.9592, 0.4648], ["Zr", 0.0945, 0.099, 0.9075], ["O", 0.4333, 0.8259, 0.6675], ["Zr", 0.6054, 0.8023, 0.651], ["Zr", 0.4015, 0.9305, 0.7764], ["Zr", 0.8076, 0.0099, 0.6713], ["Zr", 0.7142, 0.4264, 0.8317], ["Zr", 0.8713, 0.648, 0.6833], ["O", 0.9624, 0.9843, 0.6386], ["O", 0.9141, 0.0691, 0.8937], ["O", 0.2736, 0.1151, 0.8784], ["O", 0.3492, 0.3113, 0.7247], ["Ca", 0.3561, 0.6132, 0.8107], ["Zr", 0.5994, 0.4938, 0.66], ["O", 0.6995, 0.3307, 0.4632], ["O", 0.1912, 0.9243, 0.7171], ["O", 0.2154, 0.0405, 0.5298], ["O", 0.0516, 0.5841, 0.5227], ["O", 0.8003, 0.4757, 0.6921], ["Zr", 0.6186, 0.7965, 0.8418], ["O", 0.9849, 0.7447, 0.9502], ["O", 0.4766, 0.2637, 0.9531], ["O", 0.2929, 0.3417, 0.6053], ["O", 0.4087, 0.4961, 0.5338], ["O", 0.4237, 0.1509, 0.8026], ["Ca", 0.3248, 0.9208, 0.9027], ["O", 0.8116, 0.1909, 0.681], ["O", 0.3844, 0.8819, 0.9788], ["O", 0.5209, 0.9456, 0.8229], ["O", 0.7396, 0.4498, 0.7727], ["O", 0.6165, 0.1265, 0.432], ["Zr", 0.5684, 0.4064, 0.5029], ["Zr", 0.2916, 0.2755, 0.6612], ["O", 0.613, 0.2288, 0.7583], ["O", 0.2428, 0.7814, 0.4651], ["Zr", 0.0593, 0.8556, 0.6728], ["O", 0.7295, 0.6341, 0.637], ["O", 0.137, 0.3523, 0.6902], ["Zr", 0.2452, 0.1636, 0.8195], ["O", 0.6645, 0.6086, 0.8282], ["O", 0.0844, 0.8422, 0.5512], ["O", 0.1377, 0.1191, 0.4298], ["Zr", 0.6889, 0.6294, 0.5763], ["O", 0.8256, 0.6755, 0.7471], ["O", 0.5209, 0.7016, 0.9556], ["Zr", 0.8011, 0.8742, 0.7562], ["Ca", 0.7759, 0.7428, 0.9378], ["O", 0.9734, 0.8562, 0.7905], ["Ca", 0.3642, 0.6484, 0.7079], ["O", 0.7904, 0.818, 0.6849], ["O", 0.864, 0.6637, 0.5607], ["O", 0.1272, 0.6085, 0.9893], ["O", 0.1029, 0.2654, 0.8596], ["O", 0.0754, 0.5254, 0.9018], ["O", 0.3365, 0.4868, 0.8727], ["Ca", 0.5683, 0.1307, 0.6952], ["O", 0.0306, 0.2206, 0.9527], ["O", 0.0968, 0.9162, 0.8832], ["O", 0.2225, 0.5535, 0.7512], ["Zr", 0.9532, 0.2618, 0.8126], ["Zr", 0.0579, 0.6786, 0.5757], ["Ca", 0.923, 0.4121, 0.9222], ["Zr", 0.3662, 0.5001, 0.5926], ["O", 0.4271, 0.0008, 0.4612], ["O", 0.2011, 0.8819, 0.6365], ["O", 0.6417, 0.7912, 0.7769], ["O", 0.8805, 0.3603, 0.9882], ["O", 0.3306, 0.5011, 0.9583], ["O", 0.1326, 0.6058, 0.4297], ["Zr", 0.4636, 0.3297, 0.7732], ["Zr", 0.1497, 0.9076, 0.4988], ["O", 0.2711, 0.29, 0.4633], ["O", 0.1544, 0.6376, 0.8369], ["O", 0.922, 0.7496, 0.8662], ["O", 0.816, 0.718, 0.4638], ["O", 0.7856, 0.9242, 0.9672], ["O", 0.1826, 0.1258, 0.6567], ["Zr", 0.1583, 0.4558, 0.8536], ["O", 0.1406, 0.1773, 0.7647], ["O", 0.9427, 0.4785, 0.455], ["O", 0.647, 0.979, 0.6458], ["O", 0.0299, 0.7113, 0.7107], ["Ca", 0.1239, 0.0205, 0.5925], ["O", 0.2398, 0.9771, 0.8019], ["Zr", 0.0834, 0.9889, 0.7663], ["O", 0.2193, 0.6056, 0.5908], ["Ca", 0.0347, 0.6463, 0.7776], ["O", 0.289, 0.3484, 0.8055], ["O", 0.6391, 0.1174, 0.9843], ["O", 0.4273, 0.0129, 0.7249], ["Ca", 0.4406, 0.2696, 0.8892], ["O", 0.9561, 0.9799, 0.7193], ["O", 0.7104, 0.5237, 0.5231], ["Ca", 0.3746, 0.1464, 0.5039], ["Zr", 0.6227, 0.1191, 0.8181], ["O", 0.2047, 0.0252, 0.9517], ["O", 0.3868, 0.7598, 0.7667], ["O", 0.7742, 0.2302, 0.8183], ["Ca", 0.7225, 0.0565, 0.9203], ["O", 0.7222, 0.8699, 0.8843], ["O", 0.554, 0.3413, 0.833], ["O", 0.41, 0.1332, 0.6544], ["O", 0.7144, 0.0047, 0.7279], ["Ca", 0.2621, 0.4916, 0.4842], ["Zr", 0.9126, 0.9295, 0.8519], ["Zr", 0.323, 0.9798, 0.6732], ["O", 0.7644, 0.9682, 0.8122], ["O", 0.9872, 0.7084, 0.6352], ["Ca", 0.0191, 0.1884, 0.6934], ["O", 0.8768, 0.3984, 0.8563], ["Zr", 0.1802, 0.3825, 0.7488], ["Zr", 0.3885, 0.6156, 0.9161], ["O", 0.4143, 0.5075, 0.6571], ["O", 0.7679, 0.5336, 0.9479], ["O", 0.5214, 0.2621, 0.5262], ["O", 0.4668, 0.7285, 0.8673]]}, "definitions": "The barrier for holes is the channel's valence edge less the insulator's, and that for electrons is the insulator's conduction edge less the channel's. By our own rule, the glass's valence edge passes over one filled level for every 20 anions, which in oxides usually puts it 0.2 to 0.7 eV under the highest, and with nitrogen can put it further. Its conduction edge passes over up to as many empty levels that are spread over fewer than ten atoms.", "notes_on_the_results": {"why_null": "On silicon, melts by this potential put the conduction edges of Al₂O₃, AlN and ZrO₂ 0.9 to 1.7 eV below those from internal photoemission. Si₃Ge wasn't compared, but its faces are mostly silicon, so its barriers are left null too where the cations are mostly Al or mostly Zr."}, "run_times": ["r²SCAN and HSE06 on the channel's crystal in our DFT code (8 atoms): 120 s on 16 vCPUs (Intel Xeon).", "melt, quench and vibrations of the glass with PET-MAD, 6 runs (100 atoms): 851 to 1,569 s each on 4 vCPUs (AMD EPYC, Intel Xeon).", "r²SCAN relaxation of the glass in our DFT code, 6 runs (100 atoms): 178 to 319 s each on 16 vCPUs (Intel Xeon).", "levels of the glass in our DFT code, once with HSE06 and twice with dielectric-dependent PBE0, 6 runs (100 atoms): 159 to 782 s each on 16 vCPUs (AMD EPYC, Intel Xeon).", "melt and quench of the insulator on the channel with PET-MAD, 10 runs (220 atoms): 408 to 1,580 s each on 16 vCPUs (AMD EPYC, Intel Xeon).", "r²SCAN relaxation of the stack in our DFT code, 10 runs (220 atoms): 159 to 404 s each on 16 vCPUs (AMD EPYC, Intel Xeon)."]}